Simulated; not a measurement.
{"formula": "NbPd4Cu5", "space_group": "P-1", "property": "Bader charges", "method": {"name": "r²SCAN, with Bader's analysis of the density", "program": "our DFT code", "known_error": "In our tests on over 100 crystals, our DFT code's and VASP's mean charges of an element differed by 0.01 e in the median, and by about 0.3 e at most, in perchlorates, where our DFT code's match a calculation with all the electrons."}, "notes": ["Sites are numbered by element in the order of the structure's list, and are given only where an element's atoms differ by 0.05 e or more.", "A Bader charge is not an oxidation state: in a salt it's usually smaller, and in an alloy it also counts how the atoms share the space.", "Our own script averages the atoms' charges, and gives any maximum of the density on a bond between two like atoms of a non-metal or metalloid to those atoms.", "Electrons between the atoms, as in an electride, count as an atom's unless the density has a maximum there."], "values": {"mean_charges_e": {"Nb": 1.38, "Pd": -0.44, "Cu": 0.07}, "charges_of_unlike_sites_e": {"Pd1": -0.4, "Pd2": -0.48, "Cu1": -0.05, "Cu2": 0.11, "Cu3": 0.11}, "mean_basin_volumes_Å3": {"Nb": 12.8, "Pd": 16.0, "Cu": 11.7}}, "structure": {"cell": {"a": 4.574, "b": 5.323, "c": 6.058, "alpha": 76.84, "beta": 74.34, "gamma": 75.47}, "sites": [["Nb", "1a", 0, 0, 0], ["Pd", "2i", 0.188, 0.2995, 0.6087], ["Pd", "2i", 0.3844, 0.1043, 0.2057], ["Cu", "1c", 0, 0.5, 0], ["Cu", "2i", 0.2115, 0.788, 0.5973], ["Cu", "2i", 0.4139, 0.5939, 0.1918]], "relaxed_in": "r²SCAN", "starting_structure": "a calculated one from the Alexandria database"}, "ground_state": {"method": "r²SCAN", "program": "our DFT code", "energy_above_hull_meV_per_atom": 69, "magnetic_order": "none"}, "run_times": {"this_property": ["Our DFT code, r²SCAN single point with Bader charges (10 atoms, 672 k-points): 36 s on 16 vCPUs (AMD EPYC)."]}}